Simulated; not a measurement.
{"property": "core-level binding energies and their shifts (XPS)", "surface": "hydroxylated monoclinic HfO₂(001), with 7.6 bridging OH per nm²", "species": "O (oxygen atom), adsorbed whole. It is bonded to 1 Hf and 1 O of the surface. It accepts 1 hydrogen bond.", "structure_from": "r²SCAN+rVV10 in our DFT code relaxed it, after a search with a learned potential. It's the lowest structure found in which the adsorbate stays whole, and its reactions, which may lead lower, weren't searched for. In that functional it lies at -2.33 eV from the clean slab and the free adsorbate.", "series": ["Core levels after adsorption of single atoms on hydroxylated monoclinic HfO₂(001), with 7.6 bridging OH per nm², changing the element", "Core levels after adsorption of OHx on hydroxylated monoclinic HfO₂(001), with 7.6 bridging OH per nm², changing the number of H", "Core levels after adsorption of O on hydroxylated HfO₂, changing its form and face", "Core levels after adsorption of O on monoclinic HfO₂(001), changing how the surface is ended"], "slab": "The slab was cut from the bulk crystal, with 4 trilayers, of which the lowest is held. Water was split on it, at places that were sought with the learned potential PET-MAD and ranked in r²SCAN+rVV10. Its back has the same ending, which is held too. Here its cell has 16 H, 73 O and 32 Hf in all, on 1.06 nm², which makes 0.95 of the added species per nm².", "definition": "A binding energy is the energy that takes one electron out of that atom's core shell, with the other electrons relaxed and the nuclei held, as in the main line of an X-ray photoelectron spectrum (XPS). It counts from the clean face's vacuum level, with the substrate's own lines held where they are on the clean face, as spectra are aligned in practice. A measured spectrum counts from the sample's Fermi level, and so lies several eV lower, so it's the distances between the lines here, the substrate's included, that compare with one. A shift is this line less the other, so that a positive one is a higher binding energy. Its initial-state part is the change in the depth of the shell's Kohn–Sham level without a hole, and its final-state part is the rest, which is negative where the hole is better screened. Satellites, multiplets and vibrations are left out.", "method": "Plane-wave PAW DFT in VASP 6.6.1, in r²SCAN, HSE06 and PBEsol, all on that one structure, with a cutoff of 450 eV, real-space projectors, Gaussian smearing of 0.05 eV, the Γ point, and the Coulomb kernel cut off across the vacuum. The PAW files are H, O and Hf_sv_GW. Each energy is the difference of two self-consistent total energies, with and without the hole (ΔSCF). The hole is spherical and has no spin, and the rest of the core is frozen. The runs have no spin. The electron leaves the slab. Our own classical correction turns the thin slab, with a hole in every cell, into a thick solid with one hole. It treats the hole as a charge in a layered dielectric (after Komsa and Pasquarello, Phys. Rev. Lett. 110, 095505, 2013), whose permittivity is the slab's own answer to a field in r²SCAN. With a hole the bands' fillings are held, with few or no empty bands, so VASP's warnings of too few bands and of their order are expected. The energy is minimised until a step gains under 3 meV, or for at most 16 steps (twice, if those still gain over 30), in PBEsol from the ground state's orbitals, and then in each other functional from the last one's. That aims at the state which grows out of the ground state, though where the hole pulls an empty level down, electrons can drift into it. Charges are Bader's, from critic2, and count the hole's own. They're only a rough guide to a shift, since a hole makes its atom's basin swell, and the border between two atoms of one element moves easily. So a species' gain of Bader electrons overstates what the hole draws from the slab, most of all where its atom is bonded to the surface. A bond here is a distance within about 0.4 Å of the sum of two covalent radii.", "scale": "The calculation gives only differences, so each functional is made to match one measured line of each element, which no shift depends on: O 1s at 539.9 eV in H2O gas (as given by Ozaki et al., 2016); Hf 4f7/2 at 14.2 eV from the Fermi level in hafnium (as given by the X-Ray Data Booklet), with HSE06 made to match r²SCAN on HfCl4 gas instead. ", "known_errors": "Our lab check was on OH, water and small molecules on oxides, half of them on TiO₂. r²SCAN missed 14 measured shifts between two lines of one element in one sample by 0.30 eV on average, or 11% of their mean size (HSE06 by 0.31 eV and PBEsol by 0.29 eV), and by 1.1 at most, and had the right sign in 14 of the 14 of 0.2 eV or more. It missed 4 distances between lines of unlike elements by 0.34 eV on average, or 0.16% (HSE06 by 0.26 eV and PBEsol by 0.53 eV), and by 0.5 at most. That met our own marks. It had no case like this one, with such a species on this sort of substrate, so these values' errors may be larger. A transition metal's own line in a compound is less sure: r²SCAN missed 6 measured shifts of Ti, Cr, Fe and Co between gases by 0.45 eV on average, or 18% (HSE06 by 0.30 eV). The scale of Hf is set in a metallic crystal, and carries over to other materials less well. On such scales r²SCAN's binding energies of gases were off from measurements by -0.1 to +0.1 eV for Sn, -1.2 to -0.3 eV for Ti, -1.1 to -0.3 eV for Cr, +0.3 to +0.4 eV for Fe and +0.2 to +0.9 eV for Co (at most 0.3%), and no other element was tested. A distance between such a line and another element's has that error too, and shifts between like compounds should be surer. On the molecules by which we chose the PAW files, r²SCAN's shifts differed on average from those of all-electron PySCF, whose whole core relaxes, by 0.03 eV for O (2%; 8 molecules; 0.05 eV in the final-state part alone) and 0.04 eV for Hf (2%; 3 molecules; 0.25 eV in the final-state part alone). In tests on a few insulators and semiconductors, a line moved by 0.03 eV on average and 0.16 at most with the holes twice as far apart, at the same coverage (21 holes, in PBEsol); by 0.03 eV on average and 0.10 at most with a thicker slab (9 holes, in PBEsol); by 0.01 eV on average and 0.08 at most with a finer k-mesh (15 holes, in PBEsol); by 0.03 eV on average and 0.13 at most with a cutoff of 600 eV and exact projectors (9 holes, in r²SCAN). Between our thin slabs of one compound, the distance of the substrate's own lines from each other varies by up to about 0.4 eV (0.7 in SrTiO₃). No shift of a surface species from a free molecule was checked against measurements, and such a one also has the error of the face's vacuum level. The lines are for this coverage, and include the field of the species in the other cells. In three PBEsol tests outside metals, a quarter of the coverage moved a line by 0.14 to 0.37 eV, or 14 to 27% of the species' change to the vacuum level. A line also depends on its structure: bonds 0.02 Å shorter moved one molecule's Hf 4f by 0.22 eV.", "substrate": {"about": "Its own lines are of a hole on one atom near the clean slab's middle, which is only 5 Å under its outermost atoms, moved by their initial-state shifts to the mean of that element's atoms there.", "binding_energy_eV": {"Hf 4f7/2": {"r²SCAN": 21.39, "HSE06": 21.39, "PBEsol": 21.0}, "O 1s": {"r²SCAN": 535.3, "HSE06": 535.31, "PBEsol": 535.4}}, "standard_deviation_of_those_atoms'_levels_in_r²SCAN_eV": {"Hf": 0.03, "O": 0.16}, "electronic_permittivity_in_the_slab's_middle_in_r²SCAN": 4.3, "change_of_the_vacuum_level_from_the_clean_face's_in_r²SCAN_eV": 0.12}, "lines": [{"line": "O 1s", "atom": "O1", "which_is": "O, bonded to O and Hf of the surface", "atoms_like_it_with_itself": 1, "bond_lengths_ang": {"surface O": [1.49], "surface Hf": [2.07]}, "hydrogen_bonds": ["accepted from O, 1.78 Å from the H"], "height_over_the_clean_face's_outermost_heavy_atom_ang": 0.6, "doubt": "Its energy was slow to settle, probably as electrons drifted into a level that the hole pulls down. So every functional's value may include some or all of that transfer, and a measured line may be split, or lie higher. ", "binding_energy_eV": {"r²SCAN": 536.73, "HSE06": 536.84, "PBEsol": 536.81}, "shifts": [{"from": "the substrate's own line", "eV": {"r²SCAN": 1.43, "HSE06": 1.53, "PBEsol": 1.4}, "initial-state_part_in_r²SCAN_eV": 0.99, "final-state_part_in_r²SCAN_eV": 0.44}, {"from": "free H2O's O bonded to 2 H", "eV": {"r²SCAN": -3.17, "HSE06": -3.06, "PBEsol": -3.09}, "initial-state_part_in_r²SCAN_eV": 0.69, "final-state_part_in_r²SCAN_eV": -3.86}], "in_r²SCAN": {"bader_charge_without_and_with_the_hole_e": [-0.61, -0.32], "species'_gain_of_bader_electrons_with_the_hole": 0.71, "correction_for_the_hole's_images_already_included_eV": 3.02}}, {"line": "Hf 4f7/2", "atom": "Hf2", "which_is": "surface Hf bonded to 6 O, and to O of the species", "atoms_like_it_with_itself": 1, "bond_lengths_ang": {"O": [2.05, 2.11, 2.12, 2.14, 2.14, 2.22], "species O": [2.07]}, "height_over_the_clean_face's_outermost_heavy_atom_ang": -1.1, "binding_energy_eV": {"r²SCAN": 21.51, "HSE06": 21.53, "PBEsol": 21.12}, "shifts": [{"from": "the substrate's own line", "eV": {"r²SCAN": 0.12, "HSE06": 0.14, "PBEsol": 0.12}, "initial-state_part_in_r²SCAN_eV": -0.16, "final-state_part_in_r²SCAN_eV": 0.28}], "in_r²SCAN": {"bader_charge_without_and_with_the_hole_e": [2.64, 2.79], "correction_for_the_hole's_images_already_included_eV": 2.91}}, {"line": "O 1s", "atom": "O3", "which_is": "surface O bonded to 2 Hf, and to O of the species", "atoms_like_it_with_itself": 1, "bond_lengths_ang": {"Hf": [2.14, 2.17], "species O": [1.49]}, "hydrogen_bonds": ["accepted from O, 1.81 Å from the H"], "height_over_the_clean_face's_outermost_heavy_atom_ang": -0.2, "binding_energy_eV": {"r²SCAN": 537.32, "HSE06": 537.32, "PBEsol": 537.48}, "shifts": [{"from": "the substrate's own line", "eV": {"r²SCAN": 2.02, "HSE06": 2.0, "PBEsol": 2.07}, "initial-state_part_in_r²SCAN_eV": 1.6, "final-state_part_in_r²SCAN_eV": 0.42}], "in_r²SCAN": {"bader_charge_without_and_with_the_hole_e": [-0.75, -0.43], "correction_for_the_hole's_images_already_included_eV": 3.0}}], "agreement_of_the_functionals": {"shifts_whose_sign_they_agree_on": 4, "shifts_whose_sign_they_disagree_on": 0, "their_mean_span": "0.08 eV, or 5% of the shifts' mean size"}, "clean_face's_top_atoms'_binding_energies_in_r²SCAN_eV": ["O bonded to H and 2 Hf, 0.0 Å deep: 536.45", "Hf bonded to 6 O, 1.2 Å deep: 21.38", "Hf bonded to 7 O, 1.5 Å deep: 21.54", "O bonded to 2 Hf, 0.3 Å deep: 534.67", "O bonded to 3 Hf, 1.7 Å deep: 535.20", "O bonded to 4 Hf, 2.8 Å deep: 535.68", "O bonded to H and 2 Hf, 0.7 Å deep: 536.60"], "structure": {"about": "In Å, with z along the outward normal. The atoms with lines are numbered, and the rest of the species and the slab's nearest atoms follow.", "cell_ang": [[10.179, 0.0, 0.0], [0.0, 10.368, 0.0], [0.0, 0.0, 22.0]], "atoms": ["O1 0.00 0.00 0.00", "Hf2 0.41 -1.00 -1.77", "O3 -1.24 -0.03 -0.82", "H 0.01 1.77 -0.22", "H -2.33 -1.48 -0.82", "O 1.62 0.53 -2.39", "O 2.22 -2.00 -1.35", "O -0.20 -2.47 -3.16", "O -0.44 -2.66 -0.72", "Hf -1.76 1.60 -2.15", "O -0.68 0.06 -3.38", "H 2.83 -1.40 -0.86", "O -0.44 2.47 -0.74", "O -2.95 -2.10 -1.26", "O -3.46 0.49 -2.36", "H -0.43 -2.79 0.23", "Hf 0.90 1.16 -4.35", "Hf -1.70 -3.69 -2.09", "Hf -1.32 -1.47 -4.77"]}, "run_times": ["the ground state of a slab in VASP, in PBEsol and then r²SCAN and then HSE06, with its answer to a field (121 atoms): 1,817 s on 16 vCPUs (AMD EPYC).", "a core hole of a slab in VASP, in PBEsol and then r²SCAN and then HSE06, 3 runs (121 atoms): 1,020 to 1,613 s each on 16 vCPUs (Intel Xeon)."]}